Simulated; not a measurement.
{"formula": "Na2FeU2(C2O4)6·4H2O", "space_group": "P-1", "property": "effective masses", "method": {"name": "r²SCAN+U without spin–orbit coupling or phonons, as the bare bands' conductivity masses, averaged over each edge's carriers at 300 K", "program": "The DFT code and BoltzTraP2 26.3.1"}, "notes": ["A carrier's mass is the harmonic mean over directions.", "The distance to the next band is the least at one k-point, among the states within 0.1 eV of the edge.", "A density-of-states mass is that of one band with both spins which would hold as many carriers.", "The moments are held in their order, which a real crystal may have lost at 300 K. Another order, even of nearly the same energy, can halve or double a heavy mass.", "Values are capped at 50 mₑ. A heavier mass is only rough, and the interpolation's noise can make it far too light.", "These masses can depend strongly on the U, and with the same U two codes differed by a quarter in one of our tests. Real carriers in such a crystal may hop as small polarons, which are left out.", "In reality an actinide's 5f bands are much changed by spin–orbit coupling and by correlation, which are left out, so the figures for any edge that is made of them are only a rough guide.", "Coordinates of k are in the reciprocal axes of the conventional cell.", "The remaining notes are on the crystal's structure and ground state.", "The ground state's moments on uranium are the spins alone, without the orbital moments that spin–orbit coupling brings. The real moments on uranium, and their order, may be quite different, or they may vanish.", "In our tests on oxides, the gap in r²SCAN with a U missed measured ones by 0.5 eV on average, and was about as often too wide as too narrow.", "r²SCAN+U can choose the wrong magnetic order, or give one to a crystal that really has none."], "caution": "Some of these results are doubtful; see the notes after them.", "values": {"electron_mass_mₑ": "over 50", "electron_masses_by_direction_mₑ": {"at 5° from [1−10]": "over 50", "at 17° from [110]": "over 50", "at 7° from the normal to the ab plane": "over 50"}, "electron_density_of_states_mass_mₑ": 13, "effective_density_of_conduction_states_at_300_K_per_cm3": 1.2e+21, "conduction_bottom_at": "zone-boundary point k = (0, 0, 0.5)", "distance_to_the_next_conduction_band_of_its_spin_eV": 0.0, "distance_to_the_conduction_bottom_of_the_other_spin_eV": 0.82, "hole_mass_mₑ": "over 50", "hole_masses_by_direction_mₑ": {"along b": "over 50", "normal to the bc plane": "over 50", "normal to the ab plane": "over 50"}, "hole_density_of_states_mass_mₑ": 13, "effective_density_of_valence_states_at_300_K_per_cm3": 1.2e+21, "valence_top_at": "zone-boundary point k = (0, 0.5, 0)", "distance_to_the_next_valence_band_of_its_spin_eV": 1.71, "distance_to_the_valence_top_of_the_other_spin_eV": 0.54}, "structure": {"cell": {"a": 6.466, "b": 7.844, "c": 12.797, "alpha": 75.95, "beta": 84.95, "gamma": 68.62}, "sites": [["Na", "2i", 0.2525, 0.8333, 0.2883], ["Fe", "1a", 0, 0, 0], ["U", "2i", 0.2651, 0.3361, 0.3026], ["H", "2i", 0.1573, 0.1999, 0.8241], ["H", "2i", 0.2468, 0.9889, 0.8126], ["H", "2i", 0.325, 0.0524, 0.0995], ["H", "2i", 0.4238, 0.8481, 0.0766], ["C", "2i", 0.0257, 0.5905, 0.4787], ["C", "2i", 0.1883, 0.7541, 0.7266], ["C", "2i", 0.1999, 0.5859, 0.0576], ["C", "2i", 0.2817, 0.5478, 0.72], ["C", "2i", 0.308, 0.3835, 0.0412], ["C", "2i", 0.473, 0.9311, 0.4748], ["O", "2i", 0.0185, 0.1679, 0.2719], ["O", "2i", 0.043, 0.2861, 0.4681], ["O", "2i", 0.1353, 0.5989, 0.3925], ["O", "2i", 0.1374, 0.7204, 0.9788], ["O", "2i", 0.1445, 0.468, 0.7243], ["O", "2i", 0.1905, 0.0708, 0.8637], ["O", "2i", 0.1825, 0.5973, 0.1555], ["O", "2i", 0.2897, 0.9408, 0.0998], ["O", "2i", 0.3313, 0.2585, 0.1298], ["O", "2i", 0.328, 0.8293, 0.7309], ["O", "2i", 0.3627, 0.3543, 0.9511], ["O", "2i", 0.3879, 0.9971, 0.3819], ["O", "2i", 0.4845, 0.2328, 0.4715], ["O", "2i", 0.4884, 0.4763, 0.7113]], "relaxed_in": "r²SCAN+U (U = 2.5 eV on Fe and 1 eV on uranium)", "starting_structure": "a measured one from the Crystallography Open Database"}, "ground_state": {"method": "r²SCAN+U", "program": "dft", "energy_above_hull_meV_per_atom": 45, "magnetic_order": "ferromagnetic", "kind_of_order_is_decided_in_this_method": false}, "notes_on_the_results": {"notes": ["Electrons, whose edge lies at the zone-boundary point k = (0, 0, 0.5): 57 mₑ at 5° from [1−10], 300 at 17° from [110] and 430 at 7° from the normal to the ab plane, with a harmonic mean of 130. Their density-of-states mass, that of one band with both spins which would hold as many carriers as all their valleys do, is 12.9 mₑ. At the edge's own wavevector, the next band of its spin lies 0.05 eV higher. Among the states within 0.1 eV of the edge, that vertical distance falls to zero. The other spin's edge lies about 0.82 eV higher.", "Holes, whose edge lies at the zone-boundary point k = (0, 0.5, 0): 67 mₑ along b, 970 normal to the bc plane and over 100000 normal to the ab plane, with a harmonic mean of 190. Their density-of-states mass, that of one band with both spins which would hold as many carriers as all their valleys do, is 12.9 mₑ. At the edge's own wavevector, the next band of its spin lies 1.73 eV lower. Among the states within 0.1 eV of the edge, that vertical distance falls to about 1.71 eV. The other spin's edge lies about 0.54 eV lower.", "HSE06 puts the conduction bottom at zone-boundary point k = (0.5, 0.5, 0), so the electrons' masses may differ from these.", "HSE06 puts the valence top at zone-boundary point k = (0, 0.5, 0.5), so the holes' masses may differ from these.", "The gap of these bands, 1.22 eV, is well under HSE06's, 2.18, so their edges may be other states than the real ones, or have other shapes.", "The interpolation failed our checks on a uniform k-mesh of 105 points, so these masses are from one of 280, with any finer points near the band edges.", "The remaining notes are on the crystal's structure and ground state.", "The magnetic order is undecided, since the lowest states are too close to rank with confidence."], "on_the_method": {"known_error": "We have no test on magnets or on bands as narrow as its electrons' and holes', whose masses depend strongly on the functional and the U, and whose real carriers often hop as small polarons."}}, "run_times": {"this_property": ["r²SCAN+U single point with band energies, 9 runs (53 atoms, 96 k-points, spin-polarised): from 4.7 min (bands at 40 k-points) to 9.1 min (bands at 320 k-points) on 16 vCPUs (AMD EPYC), summing to 62 min.", "BoltzTraP2, band interpolation and Boltzmann transport, 2 runs (53 atoms, 7 bands): 3 s (141 irreducible k-points) and 4 s (53 irreducible k-points) on 4 vCPUs (AMD EPYC).", "Together these used 17 vCPU-hours."]}}